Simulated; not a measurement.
{"formula": "Cu2MgO4", "space_group": "I4_1/a", "property": "shifts of the vibrations at Γ with pressure", "method": {"name": "harmonic modes at Γ, from force constants by perturbation theory in r²SCAN, in cells with 2% less and more volume, with the shape and atoms relaxed", "program": "The DFT code, with our own scripts for the modes and their slopes", "known_error": "In our tests on 14 insulators without moments, half of 62 measured slopes, all under 10 cm⁻¹ per GPa, were met within 0.4, and nine in ten within 1.1."}, "notes": ["A Grüneisen parameter is −d ln ν/d ln V, and a slope is that times the frequency over the bulk modulus, both at zero pressure and 0 K.", "In our tests, two codes' Grüneisen parameters differed by up to 0.15 for lines above 170 cm⁻¹, and mostly by up to 0.4 for those from 90 to 150, and none under 90 was compared. For a line near 90 cm⁻¹ that pressure softens fast, they were −5.9 and −4.4.", "Polar modes are taken at their transverse frequencies.", "The remaining notes are on the crystal's structure and ground state.", "In our tests on oxides and fluorides of Cu or Ag that is beyond divalent, the gap in r²SCAN was typically 45 to 65% narrower than HSE06's, which may itself be too wide."], "caution": "The crystal's structure or ground state is in some doubt; see the notes after the results.", "structure": {"origin_choice": 2, "cell": {"a": 5.368, "c": 9.313}, "sites": [["Cu", "8c", 0, 0, 0], ["Mg", "4b", 0, 0.25, 0.625], ["O", "16f", 0.1569, 0.0468, 0.8272]], "relaxed_in": "r²SCAN", "starting_structure": "a calculated one from the Materials Project"}, "values": {"highest_mode_slope_cm-1_per_GPa": 4.3, "highest_mode_gruneisen_parameter": 0.88, "least_gruneisen_parameter_of_modes_from_50_cm-1": 0.36, "modes": [{"frequency_cm-1": 127, "symmetry": "Au", "allowed_in": "infrared", "gruneisen_parameter": 7.3, "slope_cm-1_per_GPa": 6.5, "kinetic_energy_and_motion": "Mg 86%"}, {"frequency_cm-1": 178, "symmetry": "Bg", "allowed_in": "Raman", "gruneisen_parameter": 4.49, "slope_cm-1_per_GPa": 5.5, "kinetic_energy_and_motion": "Mg 98%"}, {"frequency_cm-1": 185, "symmetry": "Bu", "allowed_in": "neither Raman nor infrared", "gruneisen_parameter": 1.15, "slope_cm-1_per_GPa": 1.5, "kinetic_energy_and_motion": "Cu 77%, O 23%"}, {"frequency_cm-1": 185, "symmetry": "Au", "allowed_in": "infrared", "gruneisen_parameter": 1.35, "slope_cm-1_per_GPa": 1.7, "kinetic_energy_and_motion": "Cu 59%, O 39%"}, {"frequency_cm-1": 198, "symmetry": "Eu", "allowed_in": "infrared", "gruneisen_parameter": 0.36, "slope_cm-1_per_GPa": 0.5, "kinetic_energy_and_motion": "Cu 79%"}, {"frequency_cm-1": 217, "symmetry": "Au", "allowed_in": "infrared", "gruneisen_parameter": 1.29, "slope_cm-1_per_GPa": 1.9, "kinetic_energy_and_motion": "Cu 95%"}, {"frequency_cm-1": 225, "symmetry": "Bu", "allowed_in": "neither Raman nor infrared", "gruneisen_parameter": 1.11, "slope_cm-1_per_GPa": 1.7, "kinetic_energy_and_motion": "Cu 84%, O 16%"}, {"frequency_cm-1": 232, "symmetry": "Ag", "allowed_in": "Raman", "gruneisen_parameter": 1.99, "slope_cm-1_per_GPa": 3.2, "kinetic_energy_and_motion": "O 100%"}, {"frequency_cm-1": 242, "symmetry": "Eu", "allowed_in": "infrared", "gruneisen_parameter": 1.05, "slope_cm-1_per_GPa": 1.8, "kinetic_energy_and_motion": "Cu 51%, Mg 37%"}, {"frequency_cm-1": 258, "symmetry": "Eg", "allowed_in": "Raman", "gruneisen_parameter": 1.95, "slope_cm-1_per_GPa": 3.5, "kinetic_energy_and_motion": "Mg 81%, O 19%"}, {"frequency_cm-1": 292, "symmetry": "Eu", "allowed_in": "infrared", "gruneisen_parameter": 1.18, "slope_cm-1_per_GPa": 2.4, "kinetic_energy_and_motion": "Cu 47%, Mg 34%, O 19%"}, {"frequency_cm-1": 316, "symmetry": "Eg", "allowed_in": "Raman", "gruneisen_parameter": 1.88, "slope_cm-1_per_GPa": 4.1, "kinetic_energy_and_motion": "O 81%, Mg 19%"}, {"frequency_cm-1": 335, "symmetry": "Bg", "allowed_in": "Raman", "gruneisen_parameter": 1.19, "slope_cm-1_per_GPa": 2.8, "kinetic_energy_and_motion": "O 99%"}, {"frequency_cm-1": 378, "symmetry": "Bu", "allowed_in": "neither Raman nor infrared", "gruneisen_parameter": 0.4, "slope_cm-1_per_GPa": 1.0, "kinetic_energy_and_motion": "Cu 89%"}, {"frequency_cm-1": 379, "symmetry": "Eu", "allowed_in": "infrared", "gruneisen_parameter": 1.16, "slope_cm-1_per_GPa": 3.0, "kinetic_energy_and_motion": "O 86%"}, {"frequency_cm-1": 426, "symmetry": "Au", "allowed_in": "infrared", "gruneisen_parameter": 0.86, "slope_cm-1_per_GPa": 2.5, "kinetic_energy_and_motion": "O 81%, Cu 19%"}, {"frequency_cm-1": 431, "symmetry": "Bu", "allowed_in": "neither Raman nor infrared", "gruneisen_parameter": 1.07, "slope_cm-1_per_GPa": 3.2, "kinetic_energy_and_motion": "O 86%"}, {"frequency_cm-1": 498, "symmetry": "Eg", "allowed_in": "Raman", "gruneisen_parameter": 1.06, "slope_cm-1_per_GPa": 3.7, "kinetic_energy_and_motion": "O 100%"}, {"frequency_cm-1": 510, "symmetry": "Bg", "allowed_in": "Raman", "gruneisen_parameter": 1.22, "slope_cm-1_per_GPa": 4.3, "kinetic_energy_and_motion": "O 99%"}, {"frequency_cm-1": 532, "symmetry": "Ag", "allowed_in": "Raman", "gruneisen_parameter": 1.09, "slope_cm-1_per_GPa": 4.0, "kinetic_energy_and_motion": "O 100%; stretches Cu–O"}, {"frequency_cm-1": 570, "symmetry": "Bu", "allowed_in": "neither Raman nor infrared", "gruneisen_parameter": 1.02, "slope_cm-1_per_GPa": 4.0, "kinetic_energy_and_motion": "O 79%, Cu 21%; stretches Cu–O"}, {"frequency_cm-1": 577, "symmetry": "Ag", "allowed_in": "Raman", "gruneisen_parameter": 0.93, "slope_cm-1_per_GPa": 3.7, "kinetic_energy_and_motion": "O 100%; stretches Cu–O"}, {"frequency_cm-1": 586, "symmetry": "Eu", "allowed_in": "infrared", "gruneisen_parameter": 0.88, "slope_cm-1_per_GPa": 3.6, "kinetic_energy_and_motion": "O 65%, Cu 35%; stretches Cu–O"}, {"frequency_cm-1": 610, "symmetry": "Eg", "allowed_in": "Raman", "gruneisen_parameter": 0.83, "slope_cm-1_per_GPa": 3.5, "kinetic_energy_and_motion": "O 100%; stretches Cu–O"}, {"frequency_cm-1": 612, "symmetry": "Au", "allowed_in": "infrared", "gruneisen_parameter": 0.91, "slope_cm-1_per_GPa": 3.9, "kinetic_energy_and_motion": "O 63%, Cu 37%; stretches Cu–O"}, {"frequency_cm-1": 674, "symmetry": "Eu", "allowed_in": "infrared", "gruneisen_parameter": 0.83, "slope_cm-1_per_GPa": 3.9, "kinetic_energy_and_motion": "O 79%, Cu 21%; stretches Cu–O"}, {"frequency_cm-1": 675, "symmetry": "Bg", "allowed_in": "Raman", "gruneisen_parameter": 0.82, "slope_cm-1_per_GPa": 3.9, "kinetic_energy_and_motion": "O 100%; stretches Cu–O"}, {"frequency_cm-1": 681, "symmetry": "Au", "allowed_in": "infrared", "gruneisen_parameter": 0.91, "slope_cm-1_per_GPa": 4.3, "kinetic_energy_and_motion": "O 79%, Cu 21%; stretches Cu–O"}, {"frequency_cm-1": 707, "symmetry": "Bu", "allowed_in": "neither Raman nor infrared", "gruneisen_parameter": 0.88, "slope_cm-1_per_GPa": 4.3, "kinetic_energy_and_motion": "O 86%; stretches Cu–O"}], "bulk_modulus_GPa": 144, "percent_change_of_axes_for_1_percent_of_volume": {"a": 0.38, "c": 0.25}}, "ground_state": {"method": "r²SCAN", "program": "dft", "energy_above_hull_meV_per_atom": 12, "magnetic_order": "none"}, "notes_on_the_results": {"notes": ["A separate calculation of its harmonic spectrum, by frozen waves, found no imaginary mode at its own wavevectors.", "The remaining notes are on the crystal's structure and ground state.", "The crystal's relaxation moved far from the starting structure."]}, "run_times": {"this_property": ["r²SCAN relaxation in a fixed cell, 5 runs (14 atoms, 300 k-points): from 7 s (1 step) to 10 s (4 steps) on 16 vCPUs (AMD EPYC), summing to 43 s.", "r²SCAN DFPT Γ-point phonons with their ground state, 3 runs (14 atoms, 6×6×6 k-mesh): 34 to 42 s each on 16 vCPUs (AMD EPYC), summing to 1.9 min.", "Together these used 42 vCPU-minutes."]}}